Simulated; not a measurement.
{"formula": "CsCdAsSe3", "space_group": "P2_1/c", "property": "point defect", "of": {"defect": "Se vacancy", "site": ["Se", "4e", 0.2085, 0.1148, 0.4719]}, "method": {"name": "r²SCAN+rVV10 supercell at one k-point, searched from several starting structures in PBEsol, corrected for its size, and set against HSE06's band edges", "program": "VASP 6.6.1, with our DFT code for the band edges and the permittivity, and pydefect 0.10.1 for the correction", "known_error": "Seven anion vacancies' levels were 0.6 eV from measured ones on average; formation energies were 0.5 eV off for Schottky and Frenkel pairs, nearly all in halides, and a like calculation of neutral oxygen vacancies was 0.8 eV off."}, "notes": ["The remaining notes are on the crystal's structure and ground state.", "The gap in r²SCAN+rVV10 is typically 20 to 30% too narrow, by our tests."], "caution": "Some of these results are doubtful; see the notes after them.", "structure": {"cell": {"a": 10.377, "b": 6.886, "c": 14.674, "beta": 132.18}, "sites": [["Cs", "4e", 0.1169, 0.207, 0.1818], ["Cd", "4e", 0.4818, 0.1714, 0.1425], ["As", "4e", 0.4027, 0.6441, 0.0321], ["Se", "4e", 0.2085, 0.1148, 0.4719], ["Se", "4e", 0.2535, 0.6848, 0.3446], ["Se", "4e", 0.3387, 0.6533, 0.6341]], "relaxed_in": "r²SCAN+rVV10", "starting_structure": "a measured one from the Crystallography Open Database"}, "values": {"host_band_gap_eV": 2.83, "stable_charges": [2, 1, 0], "further_charges_may_be_stable": true, "transition_levels": [{"charges": "+2/+1", "above_valence_band_eV": 0.56, "below_conduction_band_eV": 2.27}, {"charges": "+1/0", "above_valence_band_eV": 0.94, "below_conduction_band_eV": 1.89}], "formation_energy_with_fermi_level_at_valence_band_top_eV": {"+2": -0.13, "+1": 0.43, "0": 1.36}, "formation_energy_with_fermi_level_in_mid_gap_eV": 1.36, "growth_for_these_energies": {"favours_the_defect": "most", "chemical_potentials_from_elements_at_0_K_eV": {"Se": -0.37}, "in_equilibrium_with": ["elemental As", "solid CsAsSe₂ from the Materials Project", "solid Cs₂Cd₃Se₄ (structure by analogy)"]}, "opposite_growth": {"chemical_potentials_from_elements_at_0_K_eV": {"Se": 0.0}, "in_equilibrium_with": ["elemental Se"], "adds_to_formation_energy_eV": 0.37}, "unpaired_electrons": {"+2": 0, "+1": 1, "0": 0}, "capture_of_a_carrier": {"charge_before": 1, "captures": "electron", "zero_phonon_line_eV": 1.89, "relaxation_energy_eV": 0.71, "mean_phonon_energy_meV": 13, "huang_rhys_factor": 53.3, "classical_barrier_to_nonradiative_capture_eV": 0.49, "emission_peak_if_radiative_eV": 1.18, "emission_width_at_300_K_eV": 0.46}}, "ground_state": {"method": "r²SCAN+rVV10", "program": "our DFT code", "energy_above_hull_meV_per_atom": 0, "magnetic_order": "none"}, "notes_on_the_results": {"notes": ["Charges from +2 to 0 were calculated, in a supercell of 48 atoms whose images lie 12.5 Å apart. There, at one mean-value k-point, away from Γ, VASP relaxed ten defect structures with PBEsol, and then, with r²SCAN+rVV10, the best at each charge that the defect held. A relaxation stops, often at its first step in the second functional, once it is predicted to gain under 4 meV more in the first or 8 meV in the second, and that gain is counted. One that runs out of steps may have up to 50 meV left. The size correction (after Kumagai and Oba) uses a static permittivity of 6.5 to 10.5 by axis. Of three sites it is on the one that is lowest at a charge of +2, by 0.22 and 0.44 eV in PBEsol. Its other charges were started only there, and on another site its levels may differ.", "Aligned by the mean electrostatic potential, HSE06's valence-band top lies 0.26 eV below r²SCAN+rVV10's, and its conduction-band bottom 0.25 eV above r²SCAN+rVV10's, whose gap is 2.32 eV with the supercell's settings. Unless it is said below, a deep level stays put while those edges move, so its depth changes by that edge's shift.", "At a charge of +2, one Se atom nearby moves 1.5 Å, to lie between two empty sites, and then has 2 As at 2.49 to 2.52 Å and 1 Cd at 2.74 Å. At a charge of +1, with one unpaired electron and 66% of the atoms' spin on one As, its nearest As (at first 2.37 Å away) moves about 0.25 Å inwards, and its nearest Cd (at first 2.63 Å away) moves about 0.5 Å outwards. At a charge of 0, its nearest As (at first 2.37 Å away) moves about 0.05 Å inwards, and its nearest Cd (at first 2.63 Å away) moves about 0.35 Å inwards.", "At a charge of +1 the defect can capture an electron from the conduction-band bottom, which frees 1.89 eV. The atoms then move, by 11.4 amu^½ Å in mass-weighted distance, and give 0.71 eV to phonons, so the emission peaks at 1.18 eV. Of that relaxation, 0.14 eV is the correction for the cell's size, mostly for the ions' polarisation beyond it. The motion and its forces are only those within the cell. By the forces that set off that motion, the phonons' mean energy is 13 meV, and so the Huang–Rhys factor is 53. That makes the band 0.23 eV wide at half its height in the cold, and 0.46 eV at 300 K. The two states' parabolas cross 0.49 eV up, which is the classical barrier to capture without light. Any error in HSE06's gap passes into these energies. Stiff modes rule the phonons' mean energy, so the Huang–Rhys factor is a lower bound. The electron is taken from its band's edge, though by this method it first traps itself in this crystal, by 0.68 eV, which would lower the zero-phonon line by as much. In our tests in GaN, this method's emission peaks were 0.15 to 0.9 eV too low.", "No run was made at a negative charge, since the search stops where PBEsol shows no level of the defect's own for more electrons, so such a state isn't ruled out.", "A separate search, for the crystal's doping limits, found this defect lower, with a formation energy at the valence-band top of 5.36 eV at a charge of −2, though perhaps on another site. So a stable charge or a level may be missing or wrong here.", "With the Fermi level less than 0.07 eV above the valence-band top its energy is below zero, so it would form until it had pushed the Fermi level back.", "Only the nearest neighbours are listed, so longer bonds may be left out. HSE06 often makes so wide a gap too narrow, by a few tenths of an eV or, in the widest, by over 2 eV, so levels may lie further from one edge or both than is given, and one just inside the true gap may be missed. The edges' error also passes into the formation energies of charged states, and of those with a shallow or localised carrier."]}, "run_times": {"this_property": ["Our DFT code, r²SCAN single point (24 atoms, 18 k-points): 27 s on 4 vCPUs (AMD EPYC).", "Our DFT code, r²SCAN single point (24 atoms, 54 k-points): 19 s on 16 vCPUs (AMD EPYC).", "Our DFT code, r²SCAN single point with band energies, 4 runs (24 atoms): from 15 s (45 k-points, bands at 4 k-points) to 35 s (18 k-points, bands at 58 k-points) on 16 vCPUs, summing to 1.7 min.", "Our DFT code, HSE06 single point with band energies (24 atoms, 18 k-points, bands at 3 k-points): 6.3 min on 32 vCPUs (Intel Xeon).", "Our DFT code, r²SCAN DFPT Γ-point phonons, permittivity and Born charges with their ground state (24 atoms, 24 k-points, further k-points of its own for the field's response): 8.0 min on 16 vCPUs (Intel Xeon).", "pydefect, finite-size charge corrections, 9 runs: 2 to 3 s each on 4 vCPUs, summing to 23 s.", "Its runs, timed or not, include those on the perfect crystal, and any on an element, but not those behind its hull of competing phases."]}}